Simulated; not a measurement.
{"material": "PdTe on Si(111)", "family": "metallic compounds on silicon and germanium", "design": {"semiconductor": "Si", "face": "(111)", "contact": "PdTe"}, "name": "PdTe on Si(111)", "semiconductor": "Si", "semiconductor_face": "(111)", "contact": "PdTe", "contact_structure": "relaxed from COD 1538227", "contact_space_group": "P6_3/mmc", "spin": "none, so any magnetic order is left out", "terminating_element": null, "segregated_element": null, "method": "Periodic cells of alternating semiconductor and contact, each with two interfaces and its own orientation of the contact, which takes the strain. The learned potential PET-MAD chose each cell's endings and arrangement. Our DFT code then relaxed all but the semiconductor's middle in r²SCAN (PAW, 480 eV). A barrier joins r²SCAN's Fermi level to the bulk's HSE06 band edges through the electrostatic potential in that middle, with spin–orbit coupling in the valence edge. It and the interface energy are means of the cell's two interfaces. The interface energy is against the bulk semiconductor and the strained contact, whose strain energy is the learned potential's, at the chemical potentials given, and against the pure element for any added atoms. A relaxation has settled once its forces are under 0.12 eV/Å and the next step promises under 0.03 eV, or once they are under 0.35 eV/Å and two steps have gained under 0.03 eV.", "check_against_measurements": {"summary": "This method failed its comparison with measurements on such contacts. Against published barriers of 12 compound contacts on Si and Ge, half of them sputtered nitrides and most with one reading, it was 0.30 eV off (root mean square). The difference between two contacts was 0.36 eV off, which is worse than the 0.26 eV of predicting none, and had the right sign in only 7 of 18 pairs that differ by 0.2 eV or more. Three of the nitrides, including the worst miss, had an amorphous layer at the interface, which the calculation lacks, but it fails without them too. SiGe and interface energies are unchecked. So these values are this method's, and aren't known to be a real contact's.", "properties": {}}, "notes": ["every interface is clean and at 0 K; the search lets the outer 3 to 4 Å of each crystal mix, which for a reactive metal can take up most or all of the contact, as that may be only 11 Å thick", "the search is short and can miss the lowest arrangement, and the barriers have no image lowering or band bending", "the k-mesh is shifted to leave out the zone's centre, so states at a band's very edge aren't sampled; a negative barrier means that the Fermi level lies in the band, and its size is rough", "VASP supplied the band edges' small steps from the k-mesh to the true extrema, and the spin–orbit shift"], "caution": "Some of these results are doubtful; see the notes after them.", "electron_barrier_eV": 0.64, "hole_barrier_eV": 0.48, "hse06_band_gap_eV": 1.12, "interface_energy_J_per_m2": 0.09, "values_are": "means over the cells", "cells_without_a_result": 0, "barrier_standard_error_eV": 0.14, "barrier_standard_error_is": "from the 0.14 eV by which such a contact's cells usually scatter", "chemical_potentials_against_the_elements_eV": {"Si": 0.0, "Pd": -0.36, "Te": -0.36}, "cells": [{"contact_face": "(0001)", "contact_strains_percent": [6.2, 6.2], "area_angstrom2": 51.3, "formula": "Pd17Si62Te15", "electron_barrier_eV": 0.64, "hole_barrier_eV": 0.48, "interface_energy_J_per_m2": 0.09, "rough_electron_barriers_at_the_semiconductors_upper_and_lower_faces_from_the_field_in_its_middle_eV": [0.73, 0.55], "k_mesh": [4, 4, 1], "largest_force_eV_per_angstrom": 0.071, "relaxation_settled": true, "thickest_mixed_layer_angstrom": 2.2, "contact_atoms": 32, "contact_atoms_over_3.6_angstrom_from_the_semiconductors": 19, "structure_from_the_learned_potential": {"lattice_angstrom": [[7.693, 0.0, 0.0], [-3.846, 6.662, 0.0], [0.022, -1.265, 38.928]], "species": ["Te", "Te", "Te", "Pd", "Pd", "Te", "Te", "Te", "Pd", "Si", "Si", "Si", "Si", "Si", "Si", "Si", "Si", "Si", "Si", "Si", "Si", "Si", "Si", "Si", "Si", "Si", "Si", "Si", "Si", "Si", "Si", "Si", "Si", "Si", "Si", "Si", "Si", "Si", "Si", "Si", "Si", "Si", "Si", "Si", "Si", "Si", "Si", "Si", "Si", "Si", "Si", "Si", "Si", "Si", "Si", "Si", "Si", "Si", "Si", "Si", "Si", "Si", "Si", "Si", "Si", "Si", "Si", "Si", "Pd", "Pd", "Si", "Si", "Pd", "Pd", "Pd", "Pd", "Si", "Te", "Te", "Te", "Pd", "Pd", "Te", "Te", "Te", "Pd", "Pd", "Pd", "Te", "Te", "Te", "Pd", "Pd", "Pd"], "cartesian_positions_angstrom": [[1.23, 0.078, -16.49], [4.626, 2.802, -16.583], [1.002, 5.248, -16.446], [2.212, 3.262, -15.124], [5.757, 0.862, -15.082], [-0.293, 2.82, -13.947], [2.951, 5.439, -13.754], [3.458, 1.343, -13.778], [-2.238, 6.179, -13.75], [-1.924, 5.619, -11.516], [-0.034, 2.286, -11.449], [3.83, 2.119, -11.339], [2.069, 5.537, -11.314], [1.929, 3.301, -10.614], [0.041, 6.566, -10.597], [0.083, 0.074, -10.563], [5.728, 3.386, -10.694], [1.928, 3.32, -8.246], [0.033, 6.625, -8.239], [5.741, 3.344, -8.3], [0.015, 0.042, -8.215], [1.961, 1.104, -7.455], [-0.01, 4.411, -7.462], [3.841, 4.462, -7.47], [5.77, 1.131, -7.462], [1.923, 1.11, -5.104], [0.0, 4.442, -5.104], [5.77, 1.11, -5.104], [3.846, 4.442, -5.104], [3.846, 2.221, -4.318], [1.923, 5.552, -4.318], [0.0, 2.221, -4.318], [-1.923, 5.552, -4.318], [3.846, 2.221, -1.963], [1.923, 5.552, -1.963], [0.0, 2.221, -1.963], [-1.923, 5.552, -1.963], [-1.923, 3.331, -1.178], [-3.846, 6.662, -1.178], [1.923, 3.331, -1.178], [0.0, 6.662, -1.178], [-1.923, 3.331, 1.178], [-3.846, 6.662, 1.178], [1.923, 3.331, 1.178], [0.0, 6.662, 1.178], [0.0, 4.442, 1.963], [1.923, 1.11, 1.963], [3.846, 4.442, 1.963], [5.77, 1.11, 1.963], [0.0, 4.442, 4.318], [1.923, 1.11, 4.318], [3.846, 4.442, 4.318], [5.77, 1.11, 4.318], [1.923, 5.552, 5.104], [3.846, 2.221, 5.104], [-1.923, 5.552, 5.104], [0.0, 2.221, 5.104], [1.902, 5.569, 7.399], [-0.007, 2.23, 7.512], [3.832, 2.194, 7.475], [-1.919, 5.567, 7.496], [1.941, 3.383, 8.225], [-1.965, 3.339, 8.226], [3.806, 6.638, 8.25], [3.874, -0.018, 8.368], [2.069, 3.866, 10.519], [5.507, 3.388, 10.568], [3.392, 6.343, 10.558], [-1.803, 6.058, 10.893], [3.414, 1.867, 10.998], [0.763, 6.252, 10.675], [0.978, 1.677, 11.646], [-0.047, 3.933, 11.572], [6.153, 1.437, 11.759], [3.916, 4.471, 12.017], [0.242, 6.557, 12.985], [-1.79, 5.346, 13.188], [1.59, 1.088, 14.144], [2.201, 5.231, 14.136], [5.183, 2.722, 14.064], [-0.246, 4.084, 14.453], [6.874, 0.845, 15.467], [0.098, 2.915, 16.974], [4.164, 5.686, 17.219], [4.735, 1.001, 17.238], [1.824, 5.514, 18.533], [1.718, 1.071, 18.342], [5.591, 3.262, 18.43], [-0.718, 5.455, 19.419], [7.466, 1.173, 20.251], [3.085, 3.266, 19.501], [2.722, 5.509, 21.215], [2.318, 0.99, 21.169], [6.348, 3.425, 21.26]]}, "structure_relaxed_in_r2scan": {"lattice_angstrom": [[7.693, 0.0, 0.0], [-3.846, 6.662, 0.0], [0.014, -1.238, 38.958]], "species": ["Te", "Te", "Te", "Pd", "Pd", "Te", "Te", "Te", "Pd", "Si", "Si", "Si", "Si", "Si", "Si", "Si", "Si", "Si", "Si", "Si", "Si", "Si", "Si", "Si", "Si", "Si", "Si", "Si", "Si", "Si", "Si", "Si", "Si", "Si", "Si", "Si", "Si", "Si", "Si", "Si", "Si", "Si", "Si", "Si", "Si", "Si", "Si", "Si", "Si", "Si", "Si", "Si", "Si", "Si", "Si", "Si", "Si", "Si", "Si", "Si", "Si", "Si", "Si", "Si", "Si", "Si", "Si", "Si", "Pd", "Pd", "Si", "Si", "Pd", "Pd", "Pd", "Pd", "Si", "Te", "Te", "Te", "Pd", "Pd", "Te", "Te", "Te", "Pd", "Pd", "Pd", "Te", "Te", "Te", "Pd", "Pd", "Pd"], "cartesian_positions_angstrom": [[1.255, 0.106, -16.52], [4.621, 2.774, -16.63], [0.987, 5.263, -16.418], [2.2, 3.242, -15.124], [5.759, 0.856, -15.089], [-0.273, 2.793, -13.944], [2.97, 5.436, -13.76], [3.47, 1.362, -13.757], [-2.223, 6.174, -13.776], [-1.928, 5.621, -11.515], [-0.025, 2.261, -11.445], [3.849, 2.14, -11.314], [2.05, 5.541, -11.315], [1.923, 3.305, -10.614], [0.028, 6.581, -10.594], [0.075, 0.054, -10.559], [5.755, 3.394, -10.692], [1.924, 3.322, -8.249], [0.033, 6.62, -8.237], [5.742, 3.346, -8.3], [0.01, 0.041, -8.215], [1.957, 1.104, -7.456], [-0.013, 4.411, -7.46], [3.839, 4.463, -7.47], [5.764, 1.133, -7.463], [1.923, 1.11, -5.104], [0.0, 4.442, -5.104], [5.77, 1.11, -5.104], [3.846, 4.442, -5.104], [3.846, 2.221, -4.318], [1.923, 5.552, -4.318], [0.0, 2.221, -4.318], [-1.923, 5.552, -4.318], [3.846, 2.221, -1.963], [1.923, 5.552, -1.963], [0.0, 2.221, -1.963], [-1.923, 5.552, -1.963], [-1.923, 3.331, -1.178], [-3.846, 6.662, -1.178], [1.923, 3.331, -1.178], [0.0, 6.662, -1.178], [-1.923, 3.331, 1.178], [-3.846, 6.662, 1.178], [1.923, 3.331, 1.178], [0.0, 6.662, 1.178], [0.0, 4.442, 1.963], [1.923, 1.11, 1.963], [3.846, 4.442, 1.963], [5.77, 1.11, 1.963], [0.0, 4.442, 4.318], [1.923, 1.11, 4.318], [3.846, 4.442, 4.318], [5.77, 1.11, 4.318], [1.923, 5.552, 5.104], [3.846, 2.221, 5.104], [-1.923, 5.552, 5.104], [0.0, 2.221, 5.104], [1.927, 5.546, 7.38], [-0.013, 2.23, 7.511], [3.834, 2.179, 7.479], [-1.906, 5.565, 7.496], [1.934, 3.369, 8.231], [-1.971, 3.338, 8.238], [3.813, 6.641, 8.246], [3.916, -0.045, 8.33], [2.029, 3.884, 10.52], [5.459, 3.367, 10.582], [3.377, 6.352, 10.552], [-1.822, 6.096, 10.958], [3.38, 1.888, 11.098], [0.736, 6.245, 10.632], [0.96, 1.675, 11.652], [-0.096, 3.909, 11.599], [6.132, 1.421, 11.793], [3.9, 4.47, 12.025], [0.214, 6.53, 12.956], [-1.797, 5.311, 13.202], [1.575, 1.086, 14.136], [2.202, 5.266, 14.164], [5.269, 2.704, 14.128], [-0.202, 4.16, 14.505], [6.874, 0.794, 15.514], [0.098, 2.879, 16.952], [4.207, 5.689, 17.258], [4.686, 0.975, 17.28], [1.842, 5.513, 18.576], [1.747, 1.096, 18.331], [5.597, 3.256, 18.431], [-0.691, 5.424, 19.428], [7.445, 1.19, 20.213], [3.085, 3.247, 19.496], [2.704, 5.558, 21.265], [2.304, 1.04, 21.149], [6.37, 3.459, 21.247]]}}], "notes_on_the_results": {"notes": ["the chemical potentials given are in the middle of the range that the two crystals allow; the search could add or remove atoms at those, as if from a reservoir, and the interface energy includes what that gained; had the two crystals been their only source, with pure elements left over, the same cells would give about 0.2 J/m², or less if those elements reacted in turn", "in its cell the two crystals have mixed, so the interface isn't abrupt: the barrier there is that of the mixed layer found, and not of the contact's own crystal and face, and the interface energy includes the heat of that reaction, as far as this thin cell and short search let it go"]}, "run_times": ["structure search with the learned potential PET-MAD (94 atoms): 705 s on 16 vCPUs (AMD EPYC).", "r²SCAN relaxation in our DFT code (94 atoms): 108 s on 16 vCPUs (AMD EPYC).", "r²SCAN single point in our DFT code (94 atoms): 190 s on 16 vCPUs (AMD EPYC)."]}